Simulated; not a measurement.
{"property": "capture of carriers at a defect's level", "host": "4H-SiC", "formula": "SiC", "space_group": "P6_3mc", "defect": "an interstitial O next to an interstitial O", "symbol": "O_i–O_i", "level": "(-1/-2)", "method": "Every value is calculated by DFT, and not measured, in our plane-wave PAW DFT code. Each is under its method's name: the screened hybrid HSE06; DD-r²SCAN, which is r²SCAN with a share of 1/ε∞ = 0.151 of unscreened exact exchange; the middle-range hybrid HISS; or plain r²SCAN, whose gap is too narrow. The cell has 160 sites, on r²SCAN's lattice, with a shifted 2×2×2 k-mesh and smooth cutoffs centred on 510 eV (HSE06 and HISS) and 540 eV (DD-r²SCAN and r²SCAN). Each charge's start came from a search of many sites, shapes and spins in r²SCAN and HSE06, on an earlier build, or from further HSE06 relaxations that bettered it. HSE06 relaxed those starts. To find two states that a downhill path joins, one charge's structure is then given the other charge and relaxed. Each method relaxed both states at those spins, and followed each along the line through the minima, with closed shells kept unpolarised. Lower electronic states were searched for at both minima's structures, and not at the other points. The points take a looser SCF tolerance than the default, which moved a test's energy by under 0.2 meV. Where the carrier leaves its orbital on the defect, the difference of the two curves is extended as a straight line. Levels have Kumagai and Oba's correction (Phys. Rev. B 89, 195205), and count from that method's own band edges. The ions beyond the cell are added, as a second vibration that a point charge displaces, to the relaxation energies, Huang–Rhys factors, light, barriers and cross-sections. Cross-sections follow Alkauskas, Yan and Van de Walle (Phys. Rev. B 90, 075202), on each method's anharmonic curves. All take HSE06's electron–phonon coupling with the bands within 26 meV of the edge, uncorrected for the cell's charge, and a point charge's Sommerfeld factor at HSE06's harmonic mean mass. That analysis is by our own code. There is no spin–orbit coupling, dispersion term, vibrational entropy or narrowing of the gap by vibrations.", "lab_check": {"result": "This kind missed most of the marks that were set before it was compared with measurements. Only its levels passed. The figures are HSE06's, mostly for Si, Ge and GaN, and no gate oxide or silicon nitride was checked.", "levels": "Passed in HSE06 and DD-r²SCAN, and missed in the other two. 55 of 57 were found, and missed by 0.13 eV on average (10% of the gap), and by up to 0.67. DD-r²SCAN's missed by 0.13, HISS's by 0.18 and r²SCAN's by 0.28. Differences within a host missed by 0.14 eV, which is 90% of their mean size, though those over 0.2 eV had the right sign in 93% of pairs. The only three in oxides (Ga₂O₃ and ZnO) were all about 0.4 eV too shallow (34 to 71% of their depth). HSE06's gaps of GaN and AlN are 8% too narrow, and the other hybrids' 5 to 16% too wide. Oxides' gaps may be further off.", "relaxation_energies": "Missed. 20 were too large by 0.17 eV on average (53% of the measured mean), as an offset and not a factor, and the other hybrids' were larger still. In GaN about 0.07 eV of that comes from how the measured ones are defined. Changes within a host were good to 28%, and those over 0.1 eV had the right sign in 96% of pairs. Ten phonon energies were 37% too low, largely as they leave out the ions beyond the cell.", "light": "Missed. All 16 energies were too low, by 0.45 eV on average (17%; DD-r²SCAN's missed by 12% and HISS's by 11%) and by up to 1.3 in ZnO, though changes over 0.2 eV within a host all had the right sign. Ten widths in GaN were within 11% on average, but their order was unreliable.", "cross_sections": "Missed badly. 30 of 44 got a value. The 16 that release under three times their relaxation energy were off by a median factor of 10, and by up to 10⁵. The other 14 were off by a median factor of about 6,000, and by up to 10¹⁰ or more, nearly all too low, as were all 7 at attractive centres.", "barriers": "Missed. The cross-sections' own had a value for only 11, which missed by 0.02 eV on average, or as much as their size. Of the 16 classical barriers on the curves, 8 were under 0.1 eV, and the rest were 0.12 to 2.3 eV. So a high barrier or a small cross-section here doesn't show that the real capture is slow."}, "known_error": "A random sample, of 69 levels of 25 defects, was repeated in HSE06 in a cell about twice as large, at one k-point. In gaps over 2 eV the levels moved by 0.3% of the gap on average, the relaxation energies by 1.5% of their mean and the barriers by 5% of theirs. In narrower gaps those were 1.3%, 7% and 27%, the last mostly in a few cases. Cross-sections typically moved under twofold, but at worst by over 10⁵ (in Ge). By the later, fuller set of those repeats, about one in nine distances between the minima, and one in seven Huang–Rhys factors, moved by 10% or more. Searching 26 crossings in all coordinates changed their barriers by about 20% of their mean, and lowered 5 by over 0.1 eV. In a small cell, VASP's HSE06 repeated 172 sums of the two relaxation energies to 0.3% of their mean in the wider gaps, and to 0.5% in the narrower. In one more it ended in another electronic state, and was 55% higher. A barrier that rests on an extended curve is rough. Searching 61 defects again, with three times the random moves, found a lower state at 7 of their 183 stable charges (4%).", "definitions": "Q is the mass-weighted distance along the straight line from the higher charge's minimum (x = 0) to the lower's (x = 1). A charge's relaxation energy is its energy at the other's structure above its own minimum. Its phonon energy is from the cell's curvature along Q about that minimum, and its Huang–Rhys factor counts the phonons in its relaxation. A barrier on the curves is the least classical energy at which the two states meet, with the carrier at its band's edge. Tunnelling or a crossing off the line can make a real activation energy far lower, and a repulsive centre's field adds to it. Marcus's is (released − λ)²/4λ, for the mean relaxation energy λ, where the two are within twofold. A capture is inverted if it releases more than the final charge's relaxation energy. Light's energies are vertical ones, between the level and that band's edge. They're given where they lie in the gap and both charges keep the carrier on the defect, and don't show that it glows. A width is at half height, for a Gaussian. It takes one vibration along the line for all those in the cell, and so is narrower than they would give wherever soft and stiff ones both take part. A cross-section is for direct capture by many phonons alone, into one final structure, and is the coefficient over √(3kT/m), with the density-of-states mass. It leaves out capture through excited or hydrogen-like states, other vibrations, Auger capture and light, so a real one can be far larger. The carrier is taken to be in its band, though many oxides trap holes by themselves. A host's atom between the sites, with an empty site beside it, has sometimes just swung aside by about 1 Å, with its bonds whole. A small v is a vacancy.", "notes_with_values_in_HSE06_unless_they_name_another_method": ["Some of these results are doubtful; see the notes after them."], "band_gap_eV": {"HSE06": 3.14, "DD-r²SCAN": 3.5, "HISS": 3.68, "r²SCAN": 2.61}, "level_above_valence_band_eV": {"HSE06": 0.8, "DD-r²SCAN": 0.93, "HISS": 0.98, "r²SCAN": 0.52}, "distance_between_the_minima_u½Å": {"HSE06": 1.59, "DD-r²SCAN": 1.65, "HISS": 1.8, "r²SCAN": 1.29}, "longest_move_of_an_atom_Å": {"HSE06": 0.26, "DD-r²SCAN": 0.28, "HISS": 0.31, "r²SCAN": 0.18}, "part_of_each_relaxation_energy_from_ions_beyond_the_cell_eV": 0.09, "states": [{"charge": -1, "net_spin_μB": 1, "structure_in_HSE06": "One O lies between the sites, with 1 C at 1.42 Å and 2 Si at 1.62 to 2.10 Å. One O lies between the sites, with 4 Si at 1.74 to 2.16 Å, 1 C at 2.09 Å and 1 O at 2.27 Å. Those two atoms are 2.27 Å apart. Of the host's other atoms, these have drawn apart: Si–C from 1.89 to 2.74 Å.", "relaxation_is_a_rough_one_from_an_extended_curve_in": "HSE06, DD-r²SCAN and r²SCAN", "relaxation_energy_eV": {"HSE06": 0.54, "DD-r²SCAN": 0.55, "HISS": 0.62, "r²SCAN": 0.38}, "phonon_energy_meV": {"HSE06": 44, "DD-r²SCAN": 44, "HISS": 47, "r²SCAN": 39}, "Huang_Rhys_factor": {"HSE06": 11.0, "DD-r²SCAN": 11.0, "HISS": 12.0, "r²SCAN": 8.2}}, {"charge": -2, "net_spin_μB": 0, "structure_in_HSE06": "One O lies between the sites, with 1 C at 1.42 Å and 2 Si at 1.63 to 2.10 Å. One O lies between the sites, with 4 Si at 1.77 to 1.88 Å and 1 O at 2.30 Å. Those two atoms are 2.30 Å apart. Of the host's other atoms, these have drawn apart: Si–C from 1.89 to 2.73 Å.", "relaxation_energy_eV": {"HSE06": 1.01, "DD-r²SCAN": 1.05, "HISS": 1.26, "r²SCAN": 0.71}, "phonon_energy_meV": {"HSE06": 58, "DD-r²SCAN": 58, "HISS": 59, "r²SCAN": 58}, "Huang_Rhys_factor": {"HSE06": 17.0, "DD-r²SCAN": 17.0, "HISS": 21.0, "r²SCAN": 11.0}}], "electron_capture": {"reaction": "O_i–O_i(-1) + e⁻ → O_i–O_i(-2)", "centre": "repulsive", "energy_released_eV": {"HSE06": 2.34, "DD-r²SCAN": 2.57, "HISS": 2.7, "r²SCAN": 2.09}, "Marcus's_barrier_eV": {"HSE06": 0.79, "DD-r²SCAN": 0.98, "r²SCAN": 1.09}, "emitted_light_eV": {"HSE06": 1.34, "DD-r²SCAN": 1.52, "HISS": 1.43, "r²SCAN": 1.38}, "its_width_at_0_K_eV": {"HSE06": 0.62, "DD-r²SCAN": 0.63, "HISS": 0.67, "r²SCAN": 0.56}, "absorbed_light_that_frees_the_carrier_eV": {"HISS": 3.32}, "direct_multiphonon_cross_section_at_300_K_cm²": {"HSE06": 1e-21, "DD-r²SCAN": 1.5e-22, "HISS": 7.4e-22, "r²SCAN": 2.9e-22}, "its_range_among_the_hybrids_in_decades": 0.8, "in_HSE06": {"coupling_eV_per_u½Å": 0.016, "coupling_taken_at": "O_i–O_i(-1)", "Sommerfeld_factor_at_300_K": 0.014, "coefficient_at_300_K_cm³_per_s": 2e-14, "cross_section_cm²": {"150 K": 6.9e-23, "450 K": 6.8e-21}, "its_activation_energy_near_300_K_eV": 0.12}}, "hole_capture": {"reaction": "O_i–O_i(-2) + h⁺ → O_i–O_i(-1)", "centre": "attractive", "energy_released_eV": {"HSE06": 0.8, "DD-r²SCAN": 0.93, "HISS": 0.98, "r²SCAN": 0.52}, "barrier_rests_on_an_extended_curve_in": "HSE06, DD-r²SCAN, HISS and r²SCAN", "barrier_on_the_curves_eV": {"HSE06": 0.05, "HISS": 0.03, "r²SCAN": 0.01}, "Marcus's_barrier_eV": {"HSE06": 0.0, "DD-r²SCAN": 0.0, "r²SCAN": 0.0}, "emitted_light_eV": {"HISS": 0.36}, "absorbed_light_that_frees_the_carrier_eV": {"HSE06": 1.81, "DD-r²SCAN": 1.98, "HISS": 2.25, "r²SCAN": 1.23}, "doubts_on_the_cross_section": "A value over 2.6e-14 cm² passes what s-wave scattering allows at 300 K, so it only shows that the capture is very fast.", "direct_multiphonon_cross_section_at_300_K_cm²": {"HSE06": 8.6e-13, "DD-r²SCAN": 3.8e-13, "HISS": 1.4e-12, "r²SCAN": 1.1e-12}, "its_range_among_the_hybrids_in_decades": 0.6, "in_HSE06": {"coupling_eV_per_u½Å": 0.088, "coupling_taken_at": "O_i–O_i(-1)", "Sommerfeld_factor_at_300_K": 27.0, "coefficient_at_300_K_cm³_per_s": 7.9e-06, "cross_section_cm²": {"150 K": 1.6e-12, "450 K": 6.4e-13}, "its_activation_energy_near_300_K_eV": -0.02}}, "agreement_between_methods": {"the_level_lies": {"in the gap's lower half": "HSE06, DD-r²SCAN, HISS and r²SCAN"}, "the_lower_barrier_on_the_curves_is": {"the hole's": "HSE06, DD-r²SCAN, HISS and r²SCAN"}, "the_electron's_capture_is": {"inverted": "HSE06, DD-r²SCAN, HISS and r²SCAN"}, "the_hole's_capture_is": {"inverted": "HSE06, DD-r²SCAN, HISS and r²SCAN"}, "range_of_λ_among_the_hybrids_as_percent_of_its_mean": 20}, "atoms_in_HSE06": {"orbital_that_takes_the_carrier": "By Löwdin's projections at x = 0.5 and one k-point, which can make like atoms differ, it has 29% on C2 (mostly p), 23% on O2 (mostly p) and 8% on C6 (mostly p), and 6% on the half of the atoms that is furthest from the defect.", "bonds_and_near_distances_that_change_most_Å_from_-1_to_-2": ["Si5–O2 2.163 → 1.878", "O2–C2 2.09 → 2.33", "Si3–O2 1.914 → 1.787", "Si2–O2 1.803 → 1.877", "C2–Si2 2.003 → 1.931", "Si1–C2 1.952 → 1.886", "C8–Si5 1.921 → 1.985"], "columns": "atom | place at x = 0, in Å from the defect's middle | move to x = 1, in Å | moments at x = 0 and 1, in μB | Bader charges likewise", "nearest_atoms": ["O1 | 0.60 0.17 0.95 | -0.04 0.06 -0.02 | 0.00 0.00 | -1.47 -1.47", "O2 | -0.60 -0.17 -0.95 | 0.16 -0.17 -0.11 | 0.27 0.00 | -1.53 -1.75", "C1 | 1.45 0.74 -0.04 | 0.01 0.01 -0.01 | 0.01 0.00 | -1.58 -1.60", "Si1 | -0.81 -0.60 0.73 | -0.02 0.03 -0.08 | 0.04 0.00 | 3.00 3.01", "Si2 | -2.00 0.47 -1.89 | 0.03 -0.02 0.08 | 0.03 0.00 | 2.91 2.90", "Si3 | 0.94 0.51 -1.85 | 0.00 -0.05 0.00 | 0.01 0.00 | 2.91 2.93", "C2 | -2.26 0.54 0.09 | -0.01 -0.02 0.00 | 0.31 0.00 | -2.45 -2.87", "Si4 | 0.94 0.45 3.00 | -0.02 0.00 -0.01 | 0.00 0.00 | 2.85 2.84", "Si5 | -0.56 -2.14 -1.84 | 0.04 0.08 0.03 | 0.01 0.00 | 2.87 2.90", "Si6 | 2.75 -0.37 0.63 | -0.01 0.00 -0.01 | 0.00 0.00 | 2.88 2.88", "C3 | -0.70 -0.50 2.66 | 0.00 0.00 -0.02 | 0.01 0.00 | -2.82 -2.82", "C4 | -0.53 1.47 -2.61 | 0.01 -0.01 0.03 | 0.00 0.00 | -2.84 -2.83", "Si7 | 1.13 2.43 0.62 | 0.00 0.00 0.00 | 0.00 0.00 | 2.87 2.88", "C5 | -0.60 -2.34 0.07 | -0.01 -0.01 0.03 | 0.00 0.00 | -2.86 -2.87", "C6 | 1.01 -1.28 -2.51 | 0.07 -0.03 -0.07 | 0.04 0.00 | -2.80 -2.84", "C7 | 1.00 0.49 4.98 | 0.00 0.00 0.00 | 0.00 0.00 | -2.82 -2.82", "C8 | -0.53 -3.94 -2.50 | 0.01 0.02 0.01 | 0.00 0.00 | -2.85 -2.83"]}, "curves_in_HSE06": {"columns": "x | Q in u½Å | the cell's energy in eV above its own minimum, of O_i–O_i(-1) | of O_i–O_i(-2). Brackets mark a point that the curve leaves out, as one charge's electrons are changing their state there or before it, and a dash one that wasn't obtained.", "points": ["-1.95 | -3.10 | 2.391 | (5.492)", "-1.41 | -2.23 | 1.380 | (4.542)", "-0.95 | -1.51 | 0.616 | 3.239", "-0.52 | -0.82 | 0.172 | 2.037", "0.00 | 0.00 | 0.000 | 0.918", "0.25 | 0.40 | 0.034 | 0.526", "0.50 | 0.79 | 0.127 | 0.239", "0.75 | 1.19 | 0.256 | 0.061", "1.00 | 1.59 | (0.356) | 0.000", "1.38 | 2.19 | (0.526) | 0.156", "1.74 | 2.76 | – | 0.629", "2.07 | 3.29 | – | 1.438", "2.39 | 3.79 | – | 2.647"]}, "host_crystal": {"primitive_cell_Å": ["3.0779 0.0000 0.0000", "-1.5390 2.6655 0.0000", "0.0000 0.0000 10.0772"], "supercell_matrix": [[0, 4, 0], [2, -1, -1], [-5, -2, 0]], "nearest_image_Å": 12.3, "means_over_directions_in_r²SCAN": {"optical_permittivity": 6.64, "static_permittivity": 10.0, "mean_longitudinal_optical_phonon_meV": 121}, "masses_of_one_band_and_valley_in_HSE06": {"electron": {"density_of_states": 0.35, "harmonic_mean": 0.34}, "hole": {"density_of_states": 1.6, "harmonic_mean": 0.68}}}, "notes_on_the_results": {"notes_with_values_in_HSE06_unless_they_name_another_method": ["This O_i–O_i(-1) lies 0.31 eV above the lowest that was found at that charge, and so is metastable. The level between the two charges' lowest states is at 1.11 eV from the valence band's edge.", "O_i–O_i(-1) is never the lowest charge (a negative U), by at least 1.26 eV: 0 and -2 are equal at 2.37 eV from the valence band's edge.", "In HISS the carrier changes its orbital on the defect between the minima. The curves keep to one orbital, so barriers beyond that change are less sure."]}, "run_times": ["HSE06 relaxation and search for lower electronic states in our DFT code, 4 runs (162 atoms): 25 to 46 s each on one H100.", "HSE06 in our DFT code: both charges' relaxations, the points of both curves, and the searches for lower electronic states (162 atoms): 201 s on one H100.", "HSE06 relaxation of the perfect supercell, and band edges in the primitive cell, in our DFT code (160 atoms): 17 s on one H200.", "HSE06 electron–phonon couplings with the band edges in our DFT code (162 atoms): 140 s on one H100.", "DD-r²SCAN in our DFT code: both charges' relaxations, the points of both curves, and the searches for lower electronic states (162 atoms): 315 s on one H100.", "DD-r²SCAN relaxation of the perfect supercell, and band edges in the primitive cell, in our DFT code (160 atoms): 22 s on one H200.", "HISS in our DFT code: both charges' relaxations, the points of both curves, and the searches for lower electronic states (162 atoms): 291 s on one H100.", "HISS relaxation of the perfect supercell, and band edges in the primitive cell, in our DFT code (160 atoms): 24 s on one H200.", "r²SCAN in our DFT code: both charges' relaxations, the points of both curves, and the searches for lower electronic states (162 atoms): 1,958 s on 32 vCPUs (AMD EPYC 9755).", "r²SCAN relaxation of the perfect supercell, and band edges in the primitive cell, in our DFT code (160 atoms): 27 s on 32 vCPUs (AMD EPYC)."]}